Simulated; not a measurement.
{"material": "amorphous Si₀.₇Mg₀.₃O₁.₇ on GaN", "family": "amorphous insulators on GaN and silicon carbide", "design": {"channel": "GaN", "host": "Si", "guest": "Mg", "share": 0.3, "nitrogen": 0}, "what": "one periodic stack of amorphous Si₀.₇Mg₀.₃O₁.₇ and GaN(0001), with two interfaces", "formula": "Ga120Mg14H18N120O89Si33", "method": "Quenched from the melt with the learned potential PET-MAD, and partly relaxed in r²SCAN with the channel's inner planes held. The barriers use this stack's line-up, HSE06 edges for the channel, and dielectric-dependent PBE0 edges for the vibrating glass. The channel is two mirrored halves, whose backs are capped with hydrogen and face each other across a gap.", "check_against_measurements": {"summary": "Barriers for holes were compared with 18 photoemission values from three groups, mostly of simple oxides on GaN. A change of insulator within one group's values was 0.63 eV off, against 1.03 eV for predicting no change, but among the metal oxides alone it was hardly better than predicting no change. Barriers for electrons failed the same check (1.6 eV off, no better than no change), and oxynitrides, the interface's own dipole and the other properties are unchecked.", "properties": {"barrier for holes": {"bar": "missed, with an error in a change of 0.63 eV, where 0.5 was allowed and predicting no change gives 1.03", "least_change_taken_as_resolved": "0.65 eV"}}, "failed": {"barrier for electrons": "an error in a change of 1.63 eV, against a bar of 0.50 and 1.60 for predicting no change"}}, "known_limit": "Against 12 measured cases on GaN and SiC, ten of this method's conduction edges were within about 0.8 eV, as often high as low. MgO's was about 3 eV too low, and that of an oxide of Al and Ti 1.5 eV too high. So a change in the barrier for electrons between insulators was no better than predicting none.", "caveats": ["By our own rule, a cell is partly crystallised if its cations' strongest Bragg peak is over half a perfect crystal's. Glassy ones have 0.15 to 0.4 of it, and some lie between.", "The hybrid's gaps of these glasses can miss those of real films by about 2 eV either way. Silica's is 9.9 eV against a measured 8.9 (Afanas'ev and Stesmans, 2000), and MgO's barriers on GaN are 2.3 eV for holes and 0.1 for electrons, against a measured 1.2 and 2.8 (Supardan and colleagues, 2019)."], "against_photoemission": "This very pair wasn't compared. In the check's SiO₂ on GaN, the barrier for holes is within 0.1 eV of the median of 2 series of measurements (whose values span 1.2 eV). This design may miss by another amount.", "quench_ps": 13.8, "partly_crystallised": false, "strongest_bragg_peak_of_the_cations": 0.143, "barriers_ev": {"electrons": 3.605, "holes": 1.685}, "r2scan_gap_at_one_k_point_ev": 1.745, "largest_force_left_ev_angstrom": 0.083, "structure_from_learned_potential": {"lattice_angstrom": [[9.567, 5.524, 0.0], [-9.567, 5.524, 0.0], [0.0, 0.0, 48.489]], "sites_fractional": [["Ga", 0.9926, 0.4965, 0.5799], ["Ga", 0.1643, 0.8324, 0.5727], ["Ga", 0.0032, 0.0038, 0.5774], ["Ga", 0.1629, 0.3343, 0.5777], ["Ga", 0.3304, 0.6688, 0.5793], ["Ga", 0.3356, 0.1719, 0.5823], ["Ga", 0.5005, 0.4998, 0.5732], ["Ga", 0.6748, 0.8366, 0.5804], ["Ga", 0.5036, 0.9942, 0.5827], ["Ga", 0.6668, 0.3386, 0.5786], ["Ga", 0.836, 0.6629, 0.5773], ["Ga", 0.8352, 0.1678, 0.5792], ["N", 0.1617, 0.6635, 0.5652], ["N", 0.3365, 0.0021, 0.5688], ["N", 0.172, 0.1706, 0.5662], ["N", 0.3339, 0.5033, 0.5659], ["N", 0.5042, 0.831, 0.5665], ["N", 0.4964, 0.3313, 0.565], ["N", 0.6679, 0.6666, 0.5656], ["N", 0.8347, 0.0009, 0.5647], ["N", 0.6628, 0.1656, 0.5677], ["N", 0.8329, 0.4996, 0.5634], ["N", 0.0012, 0.8354, 0.5633], ["N", 0.9983, 0.3349, 0.5647], ["Ga", 0.1651, 0.6642, 0.5246], ["Ga", 0.336, 0.0023, 0.5258], ["Ga", 0.1679, 0.1671, 0.5256], ["Ga", 0.3324, 0.5006, 0.5248], ["Ga", 0.5014, 0.8334, 0.526], ["Ga", 0.4998, 0.3319, 0.5247], ["Ga", 0.6681, 0.6684, 0.5247], ["Ga", 0.8331, 0.0002, 0.5251], ["Ga", 0.6664, 0.1663, 0.5264], ["Ga", 0.8338, 0.5, 0.5245], ["Ga", 0.9992, 0.8336, 0.5237], ["Ga", 0.9988, 0.3334, 0.5251], ["N", 0.0, 0.5, 0.5119], ["N", 0.1667, 0.8333, 0.5119], ["N", 0.0, 0.0, 0.5119], ["N", 0.1667, 0.3333, 0.5119], ["N", 0.3333, 0.6667, 0.5119], ["N", 0.3333, 0.1667, 0.5119], ["N", 0.5, 0.5, 0.5119], ["N", 0.6667, 0.8333, 0.5119], ["N", 0.5, 0.0, 0.5119], ["N", 0.6667, 0.3333, 0.5119], ["N", 0.8333, 0.6667, 0.5119], ["N", 0.8333, 0.1667, 0.5119], ["Ga", 0.0, 0.5, 0.4715], ["Ga", 0.1667, 0.8333, 0.4715], ["Ga", 0.0, 0.0, 0.4715], ["Ga", 0.1667, 0.3333, 0.4715], ["Ga", 0.3333, 0.6667, 0.4715], ["Ga", 0.3333, 0.1667, 0.4715], ["Ga", 0.5, 0.5, 0.4715], ["Ga", 0.6667, 0.8333, 0.4715], ["Ga", 0.5, 0.0, 0.4715], ["Ga", 0.6667, 0.3333, 0.4715], ["Ga", 0.8333, 0.6667, 0.4715], ["Ga", 0.8333, 0.1667, 0.4715], ["N", 0.1667, 0.6667, 0.4583], ["N", 0.3333, 1.0, 0.4583], ["N", 0.1667, 0.1667, 0.4583], ["N", 0.3333, 0.5, 0.4583], ["N", 0.5, 0.8333, 0.4583], ["N", 0.5, 0.3333, 0.4583], ["N", 0.6667, 0.6667, 0.4583], ["N", 0.8333, 1.0, 0.4583], ["N", 0.6667, 0.1667, 0.4583], ["N", 0.8333, 0.5, 0.4583], ["N", 0.0, 0.8333, 0.4583], ["N", 1.0, 0.3333, 0.4583], ["Ga", 0.1667, 0.6667, 0.4179], ["Ga", 0.3333, 1.0, 0.4179], ["Ga", 0.1667, 0.1667, 0.4179], ["Ga", 0.3333, 0.5, 0.4179], ["Ga", 0.5, 0.8333, 0.4179], ["Ga", 0.5, 0.3333, 0.4179], ["Ga", 0.6667, 0.6667, 0.4179], ["Ga", 0.8333, 1.0, 0.4179], ["Ga", 0.6667, 0.1667, 0.4179], ["Ga", 0.8333, 0.5, 0.4179], ["Ga", 0.0, 0.8333, 0.4179], ["Ga", 1.0, 0.3333, 0.4179], ["N", 0.0, 0.5, 0.4047], ["N", 0.1667, 0.8333, 0.4047], ["N", 0.0, 0.0, 0.4047], ["N", 0.1667, 0.3333, 0.4047], ["N", 0.3333, 0.6667, 0.4047], ["N", 0.3333, 0.1667, 0.4047], ["N", 0.5, 0.5, 0.4047], ["N", 0.6667, 0.8333, 0.4047], ["N", 0.5, 0.0, 0.4047], ["N", 0.6667, 0.3333, 0.4047], ["N", 0.8333, 0.6667, 0.4047], ["N", 0.8333, 0.1667, 0.4047], ["Ga", 0.0, 0.5, 0.3644], ["Ga", 0.1667, 0.8333, 0.3644], ["Ga", 0.0, 0.0, 0.3644], ["Ga", 0.1667, 0.3333, 0.3644], ["Ga", 0.3333, 0.6667, 0.3644], ["Ga", 0.3333, 0.1667, 0.3644], ["Ga", 0.5, 0.5, 0.3644], ["Ga", 0.6667, 0.8333, 0.3644], ["Ga", 0.5, 0.0, 0.3644], ["Ga", 0.6667, 0.3333, 0.3644], ["Ga", 0.8333, 0.6667, 0.3644], ["Ga", 0.8333, 0.1667, 0.3644], ["N", 0.1667, 0.6667, 0.3512], ["N", 0.3333, 1.0, 0.3512], ["N", 0.1667, 0.1667, 0.3512], ["N", 0.3333, 0.5, 0.3512], ["N", 0.5, 0.8333, 0.3512], ["N", 0.5, 0.3333, 0.3512], ["N", 0.6667, 0.6667, 0.3512], ["N", 0.8333, 1.0, 0.3512], ["N", 0.6667, 0.1667, 0.3512], ["N", 0.8333, 0.5, 0.3512], ["N", 0.0, 0.8333, 0.3512], ["N", 1.0, 0.3333, 0.3512], ["H", 0.3333, 1.0, 0.3302], ["H", 0.1667, 0.1667, 0.3302], ["H", 0.3333, 0.5, 0.3302], ["H", 0.5, 0.8333, 0.3302], ["H", 0.6667, 0.6667, 0.3302], ["H", 0.6667, 0.1667, 0.3302], ["H", 0.8333, 0.5, 0.3302], ["H", 0.0, 0.8333, 0.3302], ["H", 1.0, 0.3333, 0.3302], ["Ga", 0.9965, 0.4995, 0.9973], ["Ga", 0.17, 0.8322, 0.0016], ["Ga", 0.9984, 0.9947, 0.0013], ["Ga", 0.1666, 0.3321, 0.9985], ["Ga", 0.332, 0.6635, 0.0002], ["Ga", 0.3314, 0.1624, 0.0013], ["Ga", 0.492, 0.4916, 0.9991], ["Ga", 0.664, 0.8266, 0.002], ["Ga", 0.504, 0.9986, 0.9988], ["Ga", 0.6594, 0.3249, 0.9991], ["Ga", 0.8278, 0.661, 0.007], ["Ga", 0.8344, 0.1563, 0.9983], ["N", 0.1627, 0.662, 0.0129], ["N", 0.3376, 0.9985, 0.0137], ["N", 0.1617, 0.1624, 0.0131], ["N", 0.3305, 0.4974, 0.0137], ["N", 0.4991, 0.8312, 0.0132], ["N", 0.4971, 0.3296, 0.0136], ["N", 0.659, 0.656, 0.0141], ["N", 0.8336, 0.9936, 0.0147], ["N", 0.6719, 0.1645, 0.0126], ["N", 0.8278, 0.493, 0.0127], ["N", 0.9976, 0.828, 0.0138], ["N", 0.9973, 0.3317, 0.0107], ["Ga", 0.166, 0.6652, 0.0532], ["Ga", 0.3352, 0.0006, 0.0537], ["Ga", 0.1662, 0.167, 0.0535], ["Ga", 0.333, 0.4996, 0.0534], ["Ga", 0.4994, 0.8336, 0.0534], ["Ga", 0.5001, 0.3335, 0.0534], ["Ga", 0.6637, 0.6649, 0.0545], ["Ga", 0.8337, 0.0001, 0.0541], ["Ga", 0.6677, 0.1661, 0.0528], ["Ga", 0.8328, 0.4967, 0.0538], ["Ga", 0.0011, 0.8343, 0.0546], ["Ga", 0.9996, 0.3329, 0.0521], ["N", 0.0, 0.5, 0.0668], ["N", 0.1667, 0.8333, 0.0668], ["N", 0.0, 0.0, 0.0668], ["N", 0.1667, 0.3333, 0.0668], ["N", 0.3333, 0.6667, 0.0668], ["N", 0.3333, 0.1667, 0.0668], ["N", 0.5, 0.5, 0.0668], ["N", 0.6667, 0.8333, 0.0668], ["N", 0.5, 0.0, 0.0668], ["N", 0.6667, 0.3333, 0.0668], ["N", 0.8333, 0.6667, 0.0668], ["N", 0.8333, 0.1667, 0.0668], ["Ga", 0.0, 0.5, 0.1071], ["Ga", 0.1667, 0.8333, 0.1071], ["Ga", 0.0, 0.0, 0.1071], ["Ga", 0.1667, 0.3333, 0.1071], ["Ga", 0.3333, 0.6667, 0.1071], ["Ga", 0.3333, 0.1667, 0.1071], ["Ga", 0.5, 0.5, 0.1071], ["Ga", 0.6667, 0.8333, 0.1071], ["Ga", 0.5, 0.0, 0.1071], ["Ga", 0.6667, 0.3333, 0.1071], ["Ga", 0.8333, 0.6667, 0.1071], ["Ga", 0.8333, 0.1667, 0.1071], ["N", 0.1667, 0.6667, 0.1203], ["N", 0.3333, 1.0, 0.1203], ["N", 0.1667, 0.1667, 0.1203], ["N", 0.3333, 0.5, 0.1203], ["N", 0.5, 0.8333, 0.1203], ["N", 0.5, 0.3333, 0.1203], ["N", 0.6667, 0.6667, 0.1203], ["N", 0.8333, 1.0, 0.1203], ["N", 0.6667, 0.1667, 0.1203], ["N", 0.8333, 0.5, 0.1203], ["N", 0.0, 0.8333, 0.1203], ["N", 1.0, 0.3333, 0.1203], ["Ga", 0.1667, 0.6667, 0.1607], ["Ga", 0.3333, 1.0, 0.1607], ["Ga", 0.1667, 0.1667, 0.1607], ["Ga", 0.3333, 0.5, 0.1607], ["Ga", 0.5, 0.8333, 0.1607], ["Ga", 0.5, 0.3333, 0.1607], ["Ga", 0.6667, 0.6667, 0.1607], ["Ga", 0.8333, 1.0, 0.1607], ["Ga", 0.6667, 0.1667, 0.1607], ["Ga", 0.8333, 0.5, 0.1607], ["Ga", 0.0, 0.8333, 0.1607], ["Ga", 1.0, 0.3333, 0.1607], ["N", 0.0, 0.5, 0.1739], ["N", 0.1667, 0.8333, 0.1739], ["N", 0.0, 0.0, 0.1739], ["N", 0.1667, 0.3333, 0.1739], ["N", 0.3333, 0.6667, 0.1739], ["N", 0.3333, 0.1667, 0.1739], ["N", 0.5, 0.5, 0.1739], ["N", 0.6667, 0.8333, 0.1739], ["N", 0.5, 0.0, 0.1739], ["N", 0.6667, 0.3333, 0.1739], ["N", 0.8333, 0.6667, 0.1739], ["N", 0.8333, 0.1667, 0.1739], ["Ga", 0.0, 0.5, 0.2142], ["Ga", 0.1667, 0.8333, 0.2142], ["Ga", 0.0, 0.0, 0.2142], ["Ga", 0.1667, 0.3333, 0.2142], ["Ga", 0.3333, 0.6667, 0.2142], ["Ga", 0.3333, 0.1667, 0.2142], ["Ga", 0.5, 0.5, 0.2142], ["Ga", 0.6667, 0.8333, 0.2142], ["Ga", 0.5, 0.0, 0.2142], ["Ga", 0.6667, 0.3333, 0.2142], ["Ga", 0.8333, 0.6667, 0.2142], ["Ga", 0.8333, 0.1667, 0.2142], ["N", 0.1667, 0.6667, 0.2274], ["N", 0.3333, 1.0, 0.2274], ["N", 0.1667, 0.1667, 0.2274], ["N", 0.3333, 0.5, 0.2274], ["N", 0.5, 0.8333, 0.2274], ["N", 0.5, 0.3333, 0.2274], ["N", 0.6667, 0.6667, 0.2274], ["N", 0.8333, 1.0, 0.2274], ["N", 0.6667, 0.1667, 0.2274], ["N", 0.8333, 0.5, 0.2274], ["N", 0.0, 0.8333, 0.2274], ["N", 1.0, 0.3333, 0.2274], ["H", 0.3333, 1.0, 0.2485], ["H", 0.1667, 0.1667, 0.2485], ["H", 0.3333, 0.5, 0.2485], ["H", 0.5, 0.8333, 0.2485], ["H", 0.6667, 0.6667, 0.2485], ["H", 0.6667, 0.1667, 0.2485], ["H", 0.8333, 0.5, 0.2485], ["H", 0.0, 0.8333, 0.2485], ["H", 1.0, 0.3333, 0.2485], ["O", 0.303, 0.1584, 0.9647], ["O", 0.4433, 0.2986, 0.6756], ["O", 0.4732, 0.7587, 0.7171], ["O", 0.1765, 0.6354, 0.7787], ["Si", 0.5285, 0.5613, 0.8145], ["O", 0.2383, 0.4874, 0.6639], ["Si", 0.824, 0.1823, 0.6467], ["O", 0.1696, 0.8657, 0.9652], ["O", 0.674, 0.6117, 0.8331], ["O", 0.9482, 0.4794, 0.6161], ["Mg", 0.548, 0.8489, 0.7826], ["O", 0.1514, 0.1401, 0.8059], ["O", 0.7047, 0.2511, 0.8606], ["O", 0.3724, 0.2072, 0.6196], ["Si", 0.1218, 0.0437, 0.8342], ["Si", 0.882, 0.8343, 0.6924], ["Si", 0.2754, 0.9108, 0.8487], ["O", 0.7409, 0.0303, 0.7859], ["Si", 0.8216, 0.9528, 0.9508], ["O", 0.1618, 0.3638, 0.6139], ["O", 0.706, 0.2086, 0.9206], ["O", 0.4701, 0.48, 0.9619], ["Mg", 0.2454, 0.8368, 0.7799], ["O", 0.3435, 0.5249, 0.7604], ["O", 0.5758, 0.6609, 0.8798], ["Mg", 0.1361, 0.5971, 0.8199], ["O", 0.2585, 0.8123, 0.8226], ["Si", 0.6737, 0.5985, 0.8687], ["O", 0.9354, 0.264, 0.8717], ["O", 0.9039, 0.1416, 0.7419], ["O", 0.9392, 0.966, 0.7735], ["O", 0.1883, 0.3481, 0.9613], ["Mg", 0.9822, 0.6554, 0.8741], ["O", 0.4316, 0.4638, 0.6376], ["O", 0.4626, 0.9901, 0.7051], ["O", 0.0966, 0.1469, 0.8549], ["O", 0.607, 0.445, 0.8817], ["Si", 0.4096, 0.5604, 0.661], ["O", 0.18, 0.0034, 0.9211], ["O", 0.9749, 0.948, 0.9594], ["O", 0.0078, 0.9814, 0.6143], ["Si", 0.8305, 0.008, 0.7612], ["Si", 0.1132, 0.0555, 0.7754], ["O", 0.414, 0.4563, 0.8362], ["O", 0.6752, 0.4621, 0.7032], ["Si", 0.0001, 0.5951, 0.9313], ["O", 0.1584, 0.1855, 0.7538], ["O", 0.4774, 0.7277, 0.6531], ["O", 0.5044, 0.9452, 0.6193], ["O", 0.5324, 0.7013, 0.8045], ["Mg", 0.2196, 0.3341, 0.8292], ["O", 0.6223, 0.2974, 0.9622], ["Mg", 0.8296, 0.1324, 0.9079], ["O", 0.7567, 0.2822, 0.6478], ["O", 0.8645, 0.2404, 0.8207], ["O", 0.3357, 0.6783, 0.9634], ["O", 0.3344, 0.5286, 0.9212], ["Si", 0.0726, 0.888, 0.944], ["Si", 0.3945, 0.8078, 0.6363], ["O", 0.9906, 0.2891, 0.6589], ["O", 0.2946, 0.6856, 0.6154], ["O", 0.4397, 0.3772, 0.7306], ["O", 0.1806, 0.8144, 0.8742], ["Si", 0.7704, 0.0694, 0.8187], ["Si", 0.8734, 0.3259, 0.8487], ["Mg", 0.0551, 0.4139, 0.6941], ["Mg", 0.3303, 0.9076, 0.904], ["Mg", 0.1543, 0.1221, 0.6927], ["O", 0.8994, 0.7034, 0.7002], ["O", 0.9064, 0.5102, 0.9049], ["O", 0.3354, 0.2992, 0.9205], ["Mg", 0.8299, 0.8124, 0.8374], ["O", 0.1741, 0.4464, 0.8061], ["O", 0.2059, 0.2374, 0.6553], ["O", 0.4322, 0.9946, 0.8658], ["O", 0.2373, 0.009, 0.6848], ["O", 0.9806, 0.9773, 0.7062], ["Mg", 0.7127, 0.3621, 0.8975], ["O", 0.4221, 0.7968, 0.9128], ["O", 0.7022, 0.8171, 0.9663], ["O", 0.1204, 0.2849, 0.7075], ["O", 0.6111, 0.0313, 0.8279], ["O", 0.4424, 0.1223, 0.923], ["O", 0.724, 0.8308, 0.6172], ["Mg", 0.685, 0.8651, 0.6583], ["Si", 0.6158, 0.7603, 0.7243], ["Si", 0.4702, 0.492, 0.7556], ["O", 0.1638, 0.6492, 0.9228], ["O", 0.8382, 0.706, 0.8718], ["O", 0.4205, 0.8778, 0.7592], ["Si", 0.3065, 0.9173, 0.6889], ["O", 0.9305, 0.4771, 0.7008], ["Si", 0.3153, 0.1516, 0.9325], ["O", 0.2458, 0.7876, 0.7131], ["O", 0.8664, 0.8431, 0.6585], ["O", 0.9609, 0.4944, 0.845], ["O", 0.9655, 0.5218, 0.9609], ["Si", 0.3149, 0.6628, 0.9309], ["O", 0.5359, 0.0223, 0.9615], ["O", 0.6904, 0.8834, 0.7473], ["O", 0.0312, 0.1815, 0.9083], ["O", 0.5994, 0.6293, 0.7414], ["O", 0.875, 0.7042, 0.6134], ["O", 0.6758, 0.4062, 0.613], ["O", 0.714, 0.7958, 0.6975], ["Si", 0.1422, 0.3388, 0.6458], ["Si", 0.5152, 0.4185, 0.7], ["Si", 0.0711, 0.2502, 0.7388], ["O", 0.5181, 0.4692, 0.7859], ["Si", 0.8756, 0.8394, 0.6253], ["O", 0.8203, 0.5381, 0.6578], ["Si", 0.5858, 0.1621, 0.9435], ["O", 0.3157, 0.8437, 0.6598], ["O", 0.7832, 0.9374, 0.9191], ["O", 0.6658, 0.0113, 0.8812], ["Si", 0.6009, 0.0708, 0.8599], ["Si", 0.8371, 0.5392, 0.6912], ["O", 0.8203, 0.9776, 0.8336], ["O", 0.2069, 0.3916, 0.8697], ["O", 0.7504, 0.0508, 0.6657], ["O", 0.8522, 0.1038, 0.9626], ["Mg", 0.4004, 0.4718, 0.8803], ["Si", 0.075, 0.2459, 0.8789], ["O", 0.4846, 0.5433, 0.6882], ["Si", 0.8045, 0.4326, 0.6333], ["Si", 0.3295, 0.4115, 0.9436], ["Mg", 0.6073, 0.8306, 0.8989], ["O", 0.0182, 0.8837, 0.8296], ["O", 0.269, 0.0523, 0.8424], ["O", 0.1833, 0.9641, 0.7721], ["O", 0.9794, 0.7362, 0.9298], ["Si", 0.1975, 0.5023, 0.7745], ["O", 0.0841, 0.3898, 0.7529], ["Si", 0.4049, 0.8556, 0.7261], ["Si", 0.3723, 0.2947, 0.6456], ["O", 0.8478, 0.1491, 0.6154]]}, "structure_after_r2scan": {"lattice_angstrom": [[9.567, 5.524, 0.0], [-9.567, 5.524, 0.0], [0.0, 0.0, 48.489]], "sites_fractional": [["Ga", 0.992, 0.4963, 0.5802], ["Ga", 0.164, 0.8319, 0.5734], ["Ga", 0.0032, 0.0047, 0.5774], ["Ga", 0.1622, 0.3354, 0.578], ["Ga", 0.33, 0.6697, 0.5794], ["Ga", 0.335, 0.1723, 0.5818], ["Ga", 0.5009, 0.5003, 0.5744], ["Ga", 0.6748, 0.8369, 0.5805], ["Ga", 0.5042, 0.9957, 0.5823], ["Ga", 0.6669, 0.34, 0.5787], ["Ga", 0.8365, 0.6644, 0.5777], ["Ga", 0.8348, 0.1684, 0.5795], ["N", 0.161, 0.663, 0.5651], ["N", 0.3362, 0.0022, 0.5686], ["N", 0.1714, 0.1721, 0.5661], ["N", 0.3343, 0.504, 0.5662], ["N", 0.5043, 0.8317, 0.5664], ["N", 0.4967, 0.3324, 0.5649], ["N", 0.668, 0.6671, 0.5658], ["N", 0.8344, 0.0018, 0.5649], ["N", 0.6634, 0.1671, 0.5675], ["N", 0.8334, 0.5013, 0.5636], ["N", 0.002, 0.8367, 0.5634], ["N", 0.9975, 0.3351, 0.5648], ["Ga", 0.1648, 0.6642, 0.5248], ["Ga", 0.3358, 0.0021, 0.5259], ["Ga", 0.1677, 0.1675, 0.5256], ["Ga", 0.3327, 0.5007, 0.5251], ["Ga", 0.5015, 0.8335, 0.5261], ["Ga", 0.4999, 0.3324, 0.5248], ["Ga", 0.6679, 0.6681, 0.525], ["Ga", 0.833, 0.0004, 0.5253], ["Ga", 0.6665, 0.1666, 0.5264], ["Ga", 0.834, 0.5003, 0.5247], ["Ga", 0.9993, 0.8337, 0.524], ["Ga", 0.9987, 0.3335, 0.5252], ["N", 0.0, 0.5, 0.5119], ["N", 0.1667, 0.8333, 0.5119], ["N", 0.0, 0.0, 0.5119], ["N", 0.1667, 0.3333, 0.5119], ["N", 0.3333, 0.6667, 0.5119], ["N", 0.3333, 0.1667, 0.5119], ["N", 0.5, 0.5, 0.5119], ["N", 0.6667, 0.8333, 0.5119], ["N", 0.5, 0.0, 0.5119], ["N", 0.6667, 0.3333, 0.5119], ["N", 0.8333, 0.6667, 0.5119], ["N", 0.8333, 0.1667, 0.5119], ["Ga", 0.0, 0.5, 0.4715], ["Ga", 0.1667, 0.8333, 0.4715], ["Ga", 0.0, 0.0, 0.4715], ["Ga", 0.1667, 0.3333, 0.4715], ["Ga", 0.3333, 0.6667, 0.4715], ["Ga", 0.3333, 0.1667, 0.4715], ["Ga", 0.5, 0.5, 0.4715], ["Ga", 0.6667, 0.8333, 0.4715], ["Ga", 0.5, 0.0, 0.4715], ["Ga", 0.6667, 0.3333, 0.4715], ["Ga", 0.8333, 0.6667, 0.4715], ["Ga", 0.8333, 0.1667, 0.4715], ["N", 0.1667, 0.6667, 0.4583], ["N", 0.3333, 1.0, 0.4583], ["N", 0.1667, 0.1667, 0.4583], ["N", 0.3333, 0.5, 0.4583], ["N", 0.5, 0.8333, 0.4583], ["N", 0.5, 0.3333, 0.4583], ["N", 0.6667, 0.6667, 0.4583], ["N", 0.8333, 1.0, 0.4583], ["N", 0.6667, 0.1667, 0.4583], ["N", 0.8333, 0.5, 0.4583], ["N", 0.0, 0.8333, 0.4583], ["N", 1.0, 0.3333, 0.4583], ["Ga", 0.1667, 0.6667, 0.4179], ["Ga", 0.3333, 1.0, 0.4179], ["Ga", 0.1667, 0.1667, 0.4179], ["Ga", 0.3333, 0.5, 0.4179], ["Ga", 0.5, 0.8333, 0.4179], ["Ga", 0.5, 0.3333, 0.4179], ["Ga", 0.6667, 0.6667, 0.4179], ["Ga", 0.8333, 1.0, 0.4179], ["Ga", 0.6667, 0.1667, 0.4179], ["Ga", 0.8333, 0.5, 0.4179], ["Ga", 0.0, 0.8333, 0.4179], ["Ga", 1.0, 0.3333, 0.4179], ["N", 0.0, 0.5, 0.4047], ["N", 0.1667, 0.8333, 0.4047], ["N", 0.0, 0.0, 0.4047], ["N", 0.1667, 0.3333, 0.4047], ["N", 0.3333, 0.6667, 0.4047], ["N", 0.3333, 0.1667, 0.4047], ["N", 0.5, 0.5, 0.4047], ["N", 0.6667, 0.8333, 0.4047], ["N", 0.5, 0.0, 0.4047], ["N", 0.6667, 0.3333, 0.4047], ["N", 0.8333, 0.6667, 0.4047], ["N", 0.8333, 0.1667, 0.4047], ["Ga", 0.0, 0.5, 0.3644], ["Ga", 0.1667, 0.8333, 0.3644], ["Ga", 0.0, 0.0, 0.3644], ["Ga", 0.1667, 0.3333, 0.3644], ["Ga", 0.3333, 0.6667, 0.3644], ["Ga", 0.3333, 0.1667, 0.3644], ["Ga", 0.5, 0.5, 0.3644], ["Ga", 0.6667, 0.8333, 0.3644], ["Ga", 0.5, 0.0, 0.3644], ["Ga", 0.6667, 0.3333, 0.3644], ["Ga", 0.8333, 0.6667, 0.3644], ["Ga", 0.8333, 0.1667, 0.3644], ["N", 0.1667, 0.6667, 0.3512], ["N", 0.3333, 1.0, 0.3512], ["N", 0.1667, 0.1667, 0.3512], ["N", 0.3333, 0.5, 0.3512], ["N", 0.5, 0.8333, 0.3512], ["N", 0.5, 0.3333, 0.3512], ["N", 0.6667, 0.6667, 0.3512], ["N", 0.8333, 1.0, 0.3512], ["N", 0.6667, 0.1667, 0.3512], ["N", 0.8333, 0.5, 0.3512], ["N", 0.0, 0.8333, 0.3512], ["N", 1.0, 0.3333, 0.3512], ["H", 0.3333, 1.0, 0.3302], ["H", 0.1667, 0.1667, 0.3302], ["H", 0.3333, 0.5, 0.3302], ["H", 0.5, 0.8333, 0.3302], ["H", 0.6667, 0.6667, 0.3302], ["H", 0.6667, 0.1667, 0.3302], ["H", 0.8333, 0.5, 0.3302], ["H", 0.0, 0.8333, 0.3302], ["H", 1.0, 0.3333, 0.3302], ["Ga", 0.9973, 0.5022, 0.9969], ["Ga", 0.1704, 0.8341, 0.0012], ["Ga", 0.9989, 0.9964, 0.0011], ["Ga", 0.1681, 0.3345, 0.9984], ["Ga", 0.3331, 0.6657, 0.9997], ["Ga", 0.3323, 0.1641, 0.0011], ["Ga", 0.4928, 0.4936, 0.9987], ["Ga", 0.6652, 0.8286, 0.0017], ["Ga", 0.5051, 0.0009, 0.9983], ["Ga", 0.6602, 0.3266, 0.9991], ["Ga", 0.829, 0.6625, 0.0061], ["Ga", 0.8353, 0.1586, 0.9983], ["N", 0.1638, 0.6641, 0.0126], ["N", 0.3386, 0.0001, 0.0135], ["N", 0.1627, 0.1642, 0.013], ["N", 0.3318, 0.5, 0.0136], ["N", 0.5003, 0.8334, 0.0129], ["N", 0.4979, 0.3317, 0.0135], ["N", 0.6602, 0.6579, 0.0138], ["N", 0.8347, 0.9955, 0.0146], ["N", 0.6725, 0.1661, 0.0127], ["N", 0.8288, 0.4947, 0.0127], ["N", 0.9983, 0.83, 0.0137], ["N", 0.9987, 0.3342, 0.0106], ["Ga", 0.1662, 0.6656, 0.0529], ["Ga", 0.3355, 0.0008, 0.0534], ["Ga", 0.1663, 0.1673, 0.0533], ["Ga", 0.3331, 0.5, 0.0532], ["Ga", 0.4994, 0.8339, 0.0531], ["Ga", 0.5001, 0.3338, 0.0533], ["Ga", 0.6639, 0.665, 0.0542], ["Ga", 0.8337, 0.0003, 0.054], ["Ga", 0.6676, 0.1662, 0.0527], ["Ga", 0.8328, 0.497, 0.0536], ["Ga", 0.001, 0.8344, 0.0544], ["Ga", 0.9999, 0.3334, 0.0519], ["N", 0.0, 0.5, 0.0668], ["N", 0.1667, 0.8333, 0.0668], ["N", 0.0, 0.0, 0.0668], ["N", 0.1667, 0.3333, 0.0668], ["N", 0.3333, 0.6667, 0.0668], ["N", 0.3333, 0.1667, 0.0668], ["N", 0.5, 0.5, 0.0668], ["N", 0.6667, 0.8333, 0.0668], ["N", 0.5, 0.0, 0.0668], ["N", 0.6667, 0.3333, 0.0668], ["N", 0.8333, 0.6667, 0.0668], ["N", 0.8333, 0.1667, 0.0668], ["Ga", 0.0, 0.5, 0.1071], ["Ga", 0.1667, 0.8333, 0.1071], ["Ga", 0.0, 0.0, 0.1071], ["Ga", 0.1667, 0.3333, 0.1071], ["Ga", 0.3333, 0.6667, 0.1071], ["Ga", 0.3333, 0.1667, 0.1071], ["Ga", 0.5, 0.5, 0.1071], ["Ga", 0.6667, 0.8333, 0.1071], ["Ga", 0.5, 0.0, 0.1071], ["Ga", 0.6667, 0.3333, 0.1071], ["Ga", 0.8333, 0.6667, 0.1071], ["Ga", 0.8333, 0.1667, 0.1071], ["N", 0.1667, 0.6667, 0.1203], ["N", 0.3333, 1.0, 0.1203], ["N", 0.1667, 0.1667, 0.1203], ["N", 0.3333, 0.5, 0.1203], ["N", 0.5, 0.8333, 0.1203], ["N", 0.5, 0.3333, 0.1203], ["N", 0.6667, 0.6667, 0.1203], ["N", 0.8333, 1.0, 0.1203], ["N", 0.6667, 0.1667, 0.1203], ["N", 0.8333, 0.5, 0.1203], ["N", 0.0, 0.8333, 0.1203], ["N", 1.0, 0.3333, 0.1203], ["Ga", 0.1667, 0.6667, 0.1607], ["Ga", 0.3333, 1.0, 0.1607], ["Ga", 0.1667, 0.1667, 0.1607], ["Ga", 0.3333, 0.5, 0.1607], ["Ga", 0.5, 0.8333, 0.1607], ["Ga", 0.5, 0.3333, 0.1607], ["Ga", 0.6667, 0.6667, 0.1607], ["Ga", 0.8333, 1.0, 0.1607], ["Ga", 0.6667, 0.1667, 0.1607], ["Ga", 0.8333, 0.5, 0.1607], ["Ga", 0.0, 0.8333, 0.1607], ["Ga", 1.0, 0.3333, 0.1607], ["N", 0.0, 0.5, 0.1739], ["N", 0.1667, 0.8333, 0.1739], ["N", 0.0, 0.0, 0.1739], ["N", 0.1667, 0.3333, 0.1739], ["N", 0.3333, 0.6667, 0.1739], ["N", 0.3333, 0.1667, 0.1739], ["N", 0.5, 0.5, 0.1739], ["N", 0.6667, 0.8333, 0.1739], ["N", 0.5, 0.0, 0.1739], ["N", 0.6667, 0.3333, 0.1739], ["N", 0.8333, 0.6667, 0.1739], ["N", 0.8333, 0.1667, 0.1739], ["Ga", 0.0, 0.5, 0.2142], ["Ga", 0.1667, 0.8333, 0.2142], ["Ga", 0.0, 0.0, 0.2142], ["Ga", 0.1667, 0.3333, 0.2142], ["Ga", 0.3333, 0.6667, 0.2142], ["Ga", 0.3333, 0.1667, 0.2142], ["Ga", 0.5, 0.5, 0.2142], ["Ga", 0.6667, 0.8333, 0.2142], ["Ga", 0.5, 0.0, 0.2142], ["Ga", 0.6667, 0.3333, 0.2142], ["Ga", 0.8333, 0.6667, 0.2142], ["Ga", 0.8333, 0.1667, 0.2142], ["N", 0.1667, 0.6667, 0.2274], ["N", 0.3333, 1.0, 0.2274], ["N", 0.1667, 0.1667, 0.2274], ["N", 0.3333, 0.5, 0.2274], ["N", 0.5, 0.8333, 0.2274], ["N", 0.5, 0.3333, 0.2274], ["N", 0.6667, 0.6667, 0.2274], ["N", 0.8333, 1.0, 0.2274], ["N", 0.6667, 0.1667, 0.2274], ["N", 0.8333, 0.5, 0.2274], ["N", 0.0, 0.8333, 0.2274], ["N", 1.0, 0.3333, 0.2274], ["H", 0.3333, 1.0, 0.2485], ["H", 0.1667, 0.1667, 0.2485], ["H", 0.3333, 0.5, 0.2485], ["H", 0.5, 0.8333, 0.2485], ["H", 0.6667, 0.6667, 0.2485], ["H", 0.6667, 0.1667, 0.2485], ["H", 0.8333, 0.5, 0.2485], ["H", 0.0, 0.8333, 0.2485], ["H", 1.0, 0.3333, 0.2485], ["O", 0.3084, 0.1665, 0.9646], ["O", 0.4389, 0.3045, 0.6746], ["O", 0.4802, 0.7784, 0.7161], ["O", 0.1767, 0.6529, 0.7768], ["Si", 0.5284, 0.574, 0.8123], ["O", 0.236, 0.4936, 0.6634], ["Si", 0.8208, 0.1858, 0.647], ["O", 0.1704, 0.8734, 0.9652], ["O", 0.6749, 0.621, 0.8304], ["O", 0.9457, 0.4825, 0.6163], ["Mg", 0.55, 0.8667, 0.7824], ["O", 0.1464, 0.1515, 0.8096], ["O", 0.7147, 0.2601, 0.8599], ["O", 0.3672, 0.2109, 0.6189], ["Si", 0.1203, 0.0447, 0.8365], ["Si", 0.8827, 0.8394, 0.6927], ["Si", 0.2833, 0.922, 0.848], ["O", 0.7445, 0.0463, 0.7844], ["Si", 0.8227, 0.9574, 0.9503], ["O", 0.1555, 0.3718, 0.6138], ["O", 0.7065, 0.2168, 0.9197], ["O", 0.4722, 0.4873, 0.9615], ["Mg", 0.2492, 0.8568, 0.779], ["O", 0.3405, 0.5394, 0.7577], ["O", 0.5787, 0.6662, 0.8782], ["Mg", 0.1404, 0.6126, 0.8181], ["O", 0.2685, 0.8273, 0.8214], ["Si", 0.6756, 0.605, 0.8661], ["O", 0.9429, 0.2674, 0.8711], ["O", 0.9077, 0.1521, 0.7409], ["O", 0.9447, 0.9831, 0.7742], ["O", 0.192, 0.3546, 0.9614], ["Mg", 0.989, 0.6628, 0.8732], ["O", 0.4259, 0.4674, 0.6362], ["O", 0.4648, 0.0069, 0.7041], ["O", 0.0715, 0.1092, 0.8611], ["O", 0.6061, 0.4496, 0.8788], ["Si", 0.4069, 0.5654, 0.6598], ["O", 0.1808, 0.0111, 0.9211], ["O", 0.9754, 0.9523, 0.9591], ["O", 0.0082, 0.9865, 0.6144], ["Si", 0.8346, 0.0199, 0.7605], ["Si", 0.1169, 0.0765, 0.7779], ["O", 0.4158, 0.471, 0.8343], ["O", 0.6695, 0.4647, 0.7029], ["Si", 0.0019, 0.6013, 0.9307], ["O", 0.1615, 0.213, 0.758], ["O", 0.4765, 0.7327, 0.6521], ["O", 0.5084, 0.9516, 0.6189], ["O", 0.5312, 0.7134, 0.8026], ["Mg", 0.2235, 0.3498, 0.8263], ["O", 0.6256, 0.3031, 0.9622], ["Mg", 0.8318, 0.1403, 0.9081], ["O", 0.7528, 0.2852, 0.6478], ["O", 0.8757, 0.2493, 0.8201], ["O", 0.3376, 0.6859, 0.9629], ["O", 0.3347, 0.534, 0.9208], ["Si", 0.0742, 0.8943, 0.9435], ["Si", 0.3961, 0.8155, 0.636], ["O", 0.9869, 0.2933, 0.6594], ["O", 0.2939, 0.6955, 0.6149], ["O", 0.4318, 0.383, 0.7293], ["O", 0.1893, 0.8225, 0.8733], ["Si", 0.7773, 0.0793, 0.8173], ["Si", 0.8843, 0.3331, 0.8484], ["Mg", 0.0508, 0.4168, 0.6951], ["Mg", 0.3403, 0.9171, 0.9028], ["Mg", 0.1516, 0.1282, 0.6921], ["O", 0.8956, 0.7058, 0.7004], ["O", 0.9078, 0.5171, 0.9043], ["O", 0.3389, 0.3058, 0.9203], ["Mg", 0.8371, 0.8179, 0.8344], ["O", 0.1758, 0.4615, 0.8036], ["O", 0.2009, 0.2429, 0.6545], ["O", 0.4406, 0.006, 0.865], ["O", 0.2367, 0.0182, 0.683], ["O", 0.9827, 0.9807, 0.7071], ["Mg", 0.7144, 0.3706, 0.8957], ["O", 0.4261, 0.8026, 0.9124], ["O", 0.7042, 0.8216, 0.966], ["O", 0.1249, 0.2906, 0.7078], ["O", 0.6191, 0.0419, 0.8271], ["O", 0.4436, 0.1277, 0.9228], ["O", 0.7247, 0.8323, 0.6174], ["Mg", 0.6858, 0.8688, 0.6582], ["Si", 0.6182, 0.7722, 0.7238], ["Si", 0.4637, 0.5009, 0.7537], ["O", 0.1654, 0.6544, 0.9223], ["O", 0.8409, 0.7075, 0.8691], ["O", 0.4247, 0.8959, 0.7583], ["Si", 0.3088, 0.9296, 0.688], ["O", 0.924, 0.4783, 0.7007], ["Si", 0.317, 0.1577, 0.9324], ["O", 0.2496, 0.802, 0.7125], ["O", 0.8712, 0.8504, 0.6587], ["O", 0.9715, 0.502, 0.8449], ["O", 0.967, 0.5313, 0.9608], ["Si", 0.317, 0.6689, 0.9304], ["O", 0.5387, 0.0292, 0.9611], ["O", 0.6973, 0.8904, 0.7472], ["O", 0.0341, 0.1971, 0.9107], ["O", 0.5947, 0.6355, 0.7394], ["O", 0.8787, 0.7092, 0.6136], ["O", 0.6742, 0.41, 0.6128], ["O", 0.7156, 0.8035, 0.6969], ["Si", 0.1376, 0.3452, 0.6456], ["Si", 0.5106, 0.4239, 0.6991], ["Si", 0.0741, 0.2644, 0.7391], ["O", 0.5109, 0.4781, 0.784], ["Si", 0.8777, 0.8435, 0.6256], ["O", 0.816, 0.5416, 0.6577], ["Si", 0.5878, 0.169, 0.9431], ["O", 0.3192, 0.8532, 0.6594], ["O", 0.7851, 0.9435, 0.9187], ["O", 0.6712, 0.0186, 0.8805], ["Si", 0.6092, 0.0803, 0.8591], ["Si", 0.8317, 0.5421, 0.6912], ["O", 0.8238, 0.9813, 0.8307], ["O", 0.2107, 0.3714, 0.8676], ["O", 0.7472, 0.0539, 0.6659], ["O", 0.851, 0.107, 0.9627], ["Mg", 0.4069, 0.4696, 0.8779], ["Si", 0.0743, 0.2369, 0.8797], ["O", 0.4835, 0.55, 0.6868], ["Si", 0.8017, 0.436, 0.6334], ["Si", 0.3314, 0.418, 0.9431], ["Mg", 0.6109, 0.8355, 0.8976], ["O", 0.0271, 0.8863, 0.828], ["O", 0.2733, 0.0628, 0.8432], ["O", 0.194, 0.9924, 0.7734], ["O", 0.9824, 0.7431, 0.9292], ["Si", 0.1963, 0.5192, 0.772], ["O", 0.0813, 0.4072, 0.7503], ["Si", 0.4096, 0.8731, 0.7253], ["Si", 0.3668, 0.2985, 0.6449], ["O", 0.8462, 0.1533, 0.6158]]}, "definitions": "The barrier for holes is the channel's valence edge less the insulator's, and that for electrons is the insulator's conduction edge less the channel's. By our own rule, the glass's valence edge passes over one filled level for every 20 anions, which in oxides usually puts it 0.2 to 0.7 eV under the highest, and with nitrogen can put it further. Its conduction edge passes over up to as many empty levels that are spread over fewer than ten atoms.", "run_times": ["r²SCAN and HSE06 on the channel's crystal (4 atoms): 11 s on 16 vCPUs (Intel Xeon).", "melt, quench and vibrations of the glass with PET-MAD, 6 runs (119 atoms): 2,478 to 2,575 s each on 4 vCPUs (AMD EPYC).", "r²SCAN relaxation of the glass in the DFT code, 6 runs (119 atoms): 84 to 289 s each on 16 vCPUs (AMD EPYC).", "levels of the glass in the DFT code, once with HSE06 and twice with dielectric-dependent PBE0, 6 runs (119 atoms): 257 to 471 s each on 16 vCPUs (AMD EPYC, Intel Xeon).", "melt and quench of the insulator on the channel with PET-MAD, 10 runs (304 atoms): 686 to 1,648 s each on 16 vCPUs (AMD EPYC, Intel Xeon).", "r²SCAN relaxation of the stack in the DFT code, 10 runs (394 atoms): 387 to 840 s each on 16 vCPUs (Intel Xeon)."]}